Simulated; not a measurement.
{"property": "migration barrier of a dopant or an impurity", "host": "ZrSiO4", "host_structure": "zircon-type", "guest": "Ru", "defect": "interstitial Ru", "charge": 2, "unpaired_electrons": 0, "choice_of_charge": "A rough first look in r²SCAN tried the charges +4, +3, +2 and +1. This one was taken as the lowest of those over part of the gap. It needn't be the stable one at a given Fermi level.", "definition": "The highest point of the lowest path that was found on which the guest can travel without end in at least one direction, counted from the defect's lowest form (a form is a relaxed local minimum), at a fixed charge and spin. As for diffusion in equilibrium, the path needn't pass through that form, though a guest that starts there has to get out of it first. The guest may take a host atom's site while that atom stays beside it (within 3.3 Å for the lowest form, unless the path has a lower one, and about 4.7 Å on the way, or 0.3 Å more in the larger cell). It leaves out the energy to form the defect, and any trapping at others.", "method": "Plane-wave PAW DFT in our DFT code, on the host's r²SCAN lattice, with the supercell fixed and all atoms free. Forms were relaxed from many starts and joined by climbing-image elastic bands, in r²SCAN at 420 eV, in 96 sites with one mean-value k-point. The search then went on from its low forms and hops in 324 sites with the Γ point. In all it took 169 relaxations and 114 bands in r²SCAN. r²SCAN's barrier is from single points on the deciding structures, at 520 eV with one mean-value k-point. HSE06's adds to each of those the change from r²SCAN to HSE06 in the 96-site cell, where both relaxed the forms and the bands. HSE06 had no search of its own. The barrier has no spin polarisation. Single points at 420 eV, with the searches' k-points, then tested the lowest form and the highest saddle against r²SCAN's triplet and, if that lay under 2.5 eV above, against a start with opposite spins. Warnings about magnetism can come from those. A charged cell has a uniform background, and no correction, which would nearly cancel in a barrier. There is no zero-point, thermal, spin–orbit or added dispersion term.", "known_errors": "Against measured barriers of interstitials, r²SCAN missed 13 in covalent semiconductors, mostly silicon, by 0.11 eV on average (at worst 0.75 too low); 5 of H, Li and He in TiO₂, SnO₂ and In₂O₃ by 0.42 eV on average (at worst 1.15 too low); and 10 loosely measured ones, most in nitrides, by 0.43 eV on average (at worst 1.15 too low). HSE06 did about as well. None was of a halogen or in HfO₂, ZrO₂ or Al₂O₃, and a measured barrier can include trapping or be along a harder direction. The search can miss a lower form or path. A second one, with other random starts and twice the effort, moved 3 of 97 barriers by over 0.1 eV. VASP, on the same structures, came within 0.02 eV of 18 r²SCAN barriers of closed-shell defects in hosts with a gap, on average, and 0.11 at worst.", "doubts": ["Some of these results are doubtful; see the notes after them."], "migration_barrier_eV": {"r2SCAN": 2.08, "HSE06": 2.09}, "r2SCAN_barrier_is_for_travel": "along [0 0 1]", "directions": {"about": "These are r²SCAN's as relaxed, and those by extent count from form A. Directions and planes are in the conventional cell, and stand for their equivalents, which together may span more dimensions than one path does. All but the lowest had a lighter search, and so are upper bounds.", "r2SCAN_barriers_by_extent_of_travel_eV": {"along [0 0 1]": 2.08, "in all three dimensions": 3.97}}, "path": {"about": "Structures and energies here are r²SCAN's as relaxed, before the final single points, and energies count from form A. A letter stands for all of a form's copies by symmetry, and a hop may be taken either way. Up to five of the lowest forms are listed, with those on the path. Other atoms than those named may lie well off their sites.", "forms": {"A": {"r2SCAN_energy_eV": 0.0, "is": "Ru between the sites. Nearest to the guest are 6 O at 2.04 to 2.13 Å."}, "B": {"r2SCAN_energy_eV": 1.88, "is": "Ru between the sites. Nearest to the guest are 6 O at 2.04 to 2.19 Å and 1 Zr at 2.52 Å."}, "C": {"r2SCAN_energy_eV": 2.37, "is": "Ru between the sites. Nearest to the guest are 6 O at 2.03 to 2.29 Å."}, "D": {"r2SCAN_energy_eV": 2.63, "is": "Ru between the sites. Nearest to the guest are 6 O at 2.01 to 2.20 Å."}, "E": {"r2SCAN_energy_eV": 2.95, "is": "Ru between the sites. Nearest to the guest are 6 O at 2.02 to 2.11 Å and 2 Si at 2.23 Å."}}, "hops": [{"hop": 1, "between": ["A", "B"], "largest_moves": "Ru by 0.8 Å", "r2SCAN_energies_along_it_eV": [0.0, 0.18, 1.14, 2.08, 1.88], "is_the_highest": true, "its_moments_or_occupations_change_on_the_way": true}], "a_sequence_of_hops_that_repeats": [1, 1], "at_the_highest_saddle": "Nearest to the guest are 5 O at 2.02 to 2.17 Å and 1 O at 2.51 Å."}, "other_spins_with_energies_over_this_lowest_form": [{"unpaired_electrons": 2, "lowest_form_eV": {"r2SCAN": 1.28, "HSE06": 1.31}, "top_of_its_path_eV": {"r2SCAN": 1.82, "HSE06": 1.93}}], "r2SCAN_as_relaxed_by_sites_in_the_supercell_eV": {"96": 2.17, "324": 2.08, "96, for the larger cell's form and saddle": 2.17}, "structures": {"about": "The cells are the host's r²SCAN ones. The atoms are those within 4.5 Å of the guest, in Å from it, as r²SCAN relaxed them. The saddle needn't lie beside the lowest form.", "space_group": "I4_1/amd (141)", "conventional_cell_ang": [[6.624, 0.0, 0.0], [0.0, 6.624, 0.0], [0.0, 0.0, 5.988]], "supercell_ang": [[-9.935, 9.935, 8.982], [9.935, -9.935, 8.982], [9.935, 9.935, -8.982]], "lowest_form": ["Ru 0.00 0.00 0.00", "O 2.00 -0.32 0.28", "O -2.00 -0.32 -0.28", "O -0.41 1.68 1.19", "O 0.41 1.68 -1.20", "O -0.40 -1.43 1.52", "O 0.40 -1.43 -1.52", "Si -1.83 -1.64 0.74", "Si 1.83 -1.63 -0.74", "Zr 1.79 1.87 0.81", "Zr -1.79 1.87 -0.81", "O 1.69 0.55 2.65", "O -1.69 0.55 -2.65", "Zr 1.74 -1.57 2.28", "Zr -1.74 -1.57 -2.28", "Si -1.68 1.75 2.26", "Si 1.68 1.75 -2.26", "O 1.79 -2.78 0.37", "O -1.79 -2.78 -0.37", "O -2.88 1.82 1.17", "O 2.88 1.82 -1.17", "O -1.69 0.51 3.30", "O 1.69 0.51 -3.30", "O -2.90 -1.65 1.92", "O 2.90 -1.65 -1.92", "O 1.64 3.88 0.33", "O -1.64 3.88 -0.33", "O 1.69 2.99 2.68", "O -1.69 2.99 -2.68", "O 3.81 1.80 1.18", "O -3.81 1.80 -1.19", "O 0.42 -1.53 4.11", "O -0.42 -1.53 -4.11", "Zr -1.71 -1.55 3.82", "Zr 1.71 -1.55 -3.82", "Si 1.66 1.76 3.75", "Si -1.66 1.76 -3.75", "O 3.79 -1.55 1.85", "O -3.79 -1.55 -1.85"], "highest_saddle": ["Ru 0.00 0.00 0.00", "O -1.88 -0.70 -0.27", "O 0.69 1.80 0.62", "O 1.83 -0.47 -0.82", "O 0.52 -1.66 1.14", "O -0.36 1.44 -1.58", "O -1.50 0.40 1.97", "Zr -1.77 1.84 0.21", "Si 1.88 -1.81 0.19", "Si -1.64 -1.90 -1.36", "Zr 1.90 1.72 -1.34", "O -0.36 -1.79 -2.36", "Zr -1.68 -1.83 1.70", "Si 1.90 1.64 1.71", "O 1.80 0.37 2.72", "O -1.56 -3.05 -0.23", "O 3.07 1.61 0.60", "Si -1.56 1.54 -2.76", "O 1.81 -2.95 -0.92", "O 1.75 0.38 -3.19", "O -2.80 1.65 -1.72", "O 3.00 -1.78 1.30", "Zr 1.75 -1.75 -2.86", "Si -1.53 1.58 3.14", "O -1.60 2.85 2.12", "O -0.34 -1.71 3.55", "Zr 1.79 -1.71 3.23", "O -1.54 3.79 -0.24", "O -3.74 1.61 0.62", "O -1.57 0.32 -3.83", "O -2.81 -1.88 -2.45", "O 1.80 3.74 -0.91", "O -3.71 -1.78 1.29", "O 1.86 2.83 2.79", "O -0.30 1.58 4.20"]}, "notes_on_the_results": {"doubts": ["At the highest saddle the closed shell isn't the lowest electronic state. With opposite spins free to part, and no net moment, a single point is lower in r²SCAN by 0.21 eV; in HSE06, on r²SCAN's structure in the smaller cell, by 0.15 eV; in HSE06, at its own highest saddle in the smaller cell, by 0.14 eV. In r²SCAN a state with two unpaired electrons is 0.21 eV lower than the closed shell. The barrier as calculated is the closed shell's, and so may be too high.", "If the spin changes on the way, to 2 unpaired electrons, the barrier in r²SCAN could be as low as 1.82 eV. The crossing between the spins wasn't calculated.", "If the spin changes on the way, to 2 unpaired electrons, the barrier in HSE06 could be as low as 1.93 eV. The crossing between the spins wasn't calculated."]}, "warnings_in_any_run_including_those_set_aside": {"cutoff_below_recommended": "The cutoff of 420 eV is below the recommended 500 eV.", "changed_orbitals": "An atom's p, d or f electrons moved to other orbitals or atoms between two SCF runs.", "neb_electronic_states": "The barrier may be based on energies from two different electronic states.", "neb_end_point": "The first end point is at least 2.270 eV higher than another geometry on the same side of the energy maximum, so the barrier from this end point is underestimated.", "changed_spin": "The magnetic moment of an atom or the cell changed by 0.3 Bohr magnetons between two SCF runs.", "lost_moment": "An atom or the cell lost its initial magnetic moment."}, "run_times": ["a first look at one charge, with several r²SCAN relaxations side by side, in our DFT code (97 atoms): 572 s on 16 vCPUs (AMD EPYC).", "a stretch of the search, which is many r²SCAN relaxations and elastic bands, in our DFT code, 5 runs (97 to 325 atoms): 1,695 to 6,812 s each on 16 vCPUs (AMD EPYC).", "r²SCAN single point, in our DFT code, 6 runs (97 atoms): 15 to 23 s each on 16 vCPUs (AMD EPYC).", "r²SCAN single point, at the higher cutoff and on the finer mesh, in our DFT code, 4 runs (325 atoms): 110 to 253 s each on 16 vCPUs (AMD EPYC).", "relaxations in r²SCAN and then in HSE06, in our DFT code, 2 runs (97 atoms): 59 to 368 s each on 16 vCPUs (AMD EPYC).", "elastic bands in r²SCAN and then in HSE06, with their ends' relaxations, in our DFT code, 2 runs (97 atoms): 460 to 1,351 s each on 16 vCPUs (AMD EPYC).", "HSE06 single point, in our DFT code, 2 runs (97 atoms): 69 to 142 s each on 16 vCPUs (AMD EPYC).", "r²SCAN single points that test a closed shell against spin-polarised states, in our DFT code (325 atoms): 441 s on 16 vCPUs (AMD EPYC).", "r²SCAN and HSE06 single points that test a closed shell against spin-polarised states, in our DFT code, 2 runs (97 atoms): 368 to 406 s each on 16 vCPUs (AMD EPYC).", "a stretch of the search, which is many r²SCAN relaxations and elastic bands, in our DFT code (325 atoms): 3,963 s on 32 vCPUs (Intel Xeon)."]}